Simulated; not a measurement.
{"formula": "Ag8SnSe6", "space_group": "Pmn2_1", "property": "relaxed structure and ground state", "method": {"name": "PBE", "program": "VASP 6.6.1", "in_general": "The crystal is relaxed with density functional theory in VASP, a plane-wave PAW code, using PBE, a GGA functional, with spin. DFT starts from a learned potential's guess (PET-MAD or PET-OMat) where that lies near the starting structure, and from the starting structure too where the guess goes far. A few collinear magnetic orders are tried wherever a moment survives, and the relaxation keeps the starting symmetry unless such an order lowers it. All this is at 0 K, for perfectly ordered crystals, without zero-point energy, spin–orbit coupling, a Hubbard U or long-range dispersion forces. VASP gives the energies, forces and stresses, and our own optimiser moves the atoms and the cell, with the stress corrected for the finite cutoff."}, "values": {"volume_Å3_per_atom": 24.05, "density_g_per_cm3": 6.7, "formation_energy_eV_per_atom": -0.148, "band_gap_eV": 0.0, "magnetic_order": "none"}, "structure": {"cell": {"a": 8.092, "b": 7.935, "c": 11.235}, "sites": [["Ag", "2a", 0, 0.1227, 0], ["Ag", "2a", 0, 0.1939, 0.4278], ["Ag", "4b", 0.2306, 0.6684, 0.0983], ["Ag", "4b", 0.2128, 0.6155, 0.8307], ["Ag", "4b", 0.1918, 0.0225, 0.224], ["Sn", "2a", 0, 0.7473, 0.4803], ["Se", "2a", 0, 0.3002, 0.2096], ["Se", "2a", 0, 0.5074, 0.635], ["Se", "2a", 0, 0.789, 0.9679], ["Se", "2a", 0, 1.0072, 0.616], ["Se", "4b", 0.2389, 0.2579, 0.853]], "relaxed_in": "PBE", "starting_structure": "a measured one from the Crystallography Open Database", "before_relaxation": {"space_group": "Pmn2_1", "cell": {"a": 7.917, "b": 7.822, "c": 11.045}, "sites": [["Ag", "2a", 0, 0.1106, 0], ["Ag", "2a", 0, 0.2229, 0.4368], ["Ag", "4b", 0.1839, 0.6562, 0.1106], ["Ag", "4b", 0.2044, 0.6023, 0.8099], ["Ag", "4b", 0.2058, 0.0287, 0.2284], ["Sn", "2a", 0, 0.7501, 0.4726], ["Se", "2a", 0, 0.303, 0.1999], ["Se", "2a", 0, 0.497, 0.6628], ["Se", "2a", 0, 0.784, 0.9569], ["Se", "2a", 0, 0.992, 0.6109], ["Se", "4b", 0.2387, 0.2485, 0.8506]]}}, "measured": ["The calculation began from the structure of COD 1509989 (Gulay et al., Journal of Alloys and Compounds, 2002, doi:10.1016/S0925-8388(01)01970-3)."], "notes_on_the_results": {"notes": ["Relaxed Ag₈SnSe₆: space group Pmn2_1, 30 atoms in the primitive cell, 24.05 Å³ per atom, 6.70 g/cm³", "Neighbours: Ag1 has 4 Se (1 at 2.67, 1 at 2.74 and 2 at 2.76 Å) and 2 Ag at 3.06 Å [AgSe₄, with angles of 89, 108 and 129°]. Ag2 has 3 Se (1 at 2.58, 1 at 2.59 and 1 at 3.41 Å, the nearest two 164° apart) and 6 Ag (2 at 2.98, 2 at 3.08 and 2 at 3.10 Å) [2 more Se at 4.07 Å]. Ag3 has 4 Se (3 at 2.56 to 2.93 and 1 at 3.38 Å) and 3 Ag (1 at 3.04, 1 at 3.10 and 1 at 3.16 Å) [AgSe₄, with angles of 75 to 154°; 1 more Se at 3.69 Å]. Ag4 has 4 Se at 2.69 to 2.92 Å and 5 Ag at 2.98 to 3.48 Å. Ag5 has 3 Se (1 at 2.70, 1 at 2.71 and 1 at 2.78 Å) and 5 Ag at 3.06 to 3.21 Å. Sn has 4 Se (2 at 2.55, 1 at 2.57 and 1 at 2.58 Å) [SnSe₄ tetrahedron, angles 101 to 112°]. Se1 has 6 Ag at 2.59 to 2.77 Å. Se2 has 1 Sn at 2.58 Å and 5 Ag (2 at 2.62, 2 at 2.92 and 1 at 3.41 Å). Se3 has 5 Ag (2 at 2.56, 1 at 2.67 and 2 at 2.69 Å). Se4 has 1 Sn at 2.57 Å and 5 Ag (1 at 2.58, 2 at 2.78 and 2 at 3.38 Å). Se5 has 1 Sn at 2.55 Å and 4 Ag at 2.71 to 2.93 Å. The shortest Ag–Sn distance is 3.59 Å.", "DFT ends in this structure both from the starting structure and from a learned potential's guess.", "Formation energy: −0.148 eV per atom, from fcc Ag (space group Fm-3m), grey Sn (space group Fd-3m) and trigonal Se (space group P3_121).", "Magnetism: no moments. No lower state came from starting with parallel spins.", "Band gap (PBE): none, or under 0.05 eV, as the valence and conduction bands touch or nearly do. They are at most 0.01 eV apart, and the search goes no further. The density of states at the Fermi level, averaged over about 0.1 eV, is under 0.02 per eV per atom."]}, "run_times": {"this_calculation": ["The learned potential PET-MAD, first guess at the structure, which DFT may not use (30 atoms): 13 s on 4 vCPUs (AMD EPYC).", "VASP, PBE single point, 5 runs (30 atoms): from 3.3 min (8 k-points, spin-polarised, light settings) to 18 min (36 k-points, spin-polarised, light settings) on 32 vCPUs, summing to 38 min.", "The learned potential PET-OMat, finite-difference Hessian to precondition DFT's relaxation, 2 runs (30 atoms): 9 to 14 s each on 4 vCPUs.", "VASP, PBE relaxation, 2 runs (30 atoms): 27 min (36 k-points, 6 steps) and 62 min (18 k-points, 19 steps) on 32 vCPUs.", "VASP, PBE single point with band energies (30 atoms, 72 k-points, bands at 180 k-points): 55 min on 32 vCPUs (Intel Xeon).", "Together these used 97 vCPU-hours."]}}